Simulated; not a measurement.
{"material": "GaN with Lu on 8.33% of the cation sites, as a (0001) film at -2% biaxial strain", "series": ["GaN with 4 X on cation sites, in a cell of 48 formula units, as a film at -2% strain: the element X changes", "GaN with 4 Lu on cation sites, in a cell of 48 formula units, as a film: the strain changes", "GaN with n Lu on cation sites, in a cell of 48 formula units, as a film at -2% strain: the number n changes"], "method": "Plane-wave PAW DFT in our DFT code, with static nuclei, in a neutral periodic cell of 48 formula units, Ga44Lu4N48. Structures were searched with the learned potential PET-MAD, which also proposed the steps, and relaxed on r²SCAN+rVV10's forces at the k-point (¼, ¼, ¼). Values in r²SCAN, PBEsol and LDA are each relaxed again in that functional, on its own lattice, and HSE06's are single points on the r²SCAN+rVV10 structures. Energies, gaps and charges are taken on four k-points that include Γ, after a search for lower electronic states, which also tries spin in the main method, and in the others if the gap is narrow. A gap is between the last filled and the first empty level there, a defect's included. The smooth cutoff is centred at 570 eV, or 510 eV in HSE06. The film is a bulk cell with no surfaces, whose plane is held at this strain from the same composition's stress-free wurtzite phase (positive is tensile). Its height is free. The cations are in one fixed quasi-random arrangement. Coordinations are Hoppe's effective ones, with their weighted bond lengths. The dopants' and vacancies' sites aren't searched again in the reversed state, so it can differ in energy. Uniform reversal is a climbing elastic band on which the columns of atoms along c are held in step. The atoms are otherwise free. A barrier is its top over the starting state. That top wasn't tested for a second unstable direction, so a lower way may lie beside it. The polarisation is half the charge that a reversal moves along c, by Berry phases. Those phases, and the images' and the reversed state's energies, are at (¼, ¼, ¼). The steepest slope is the field along c at which the band's own path would run downhill throughout. Nothing is relaxed in a field, so it only estimates the intrinsic coercive field. Real films switch by nuclei and moving walls, at lower fields. The free path holds no atoms, and its barrier depends on the cell's size. It was searched with PET-MAD, on which its way between the saddles rests. The other methods have only the saddle that is highest in the main one.", "known_errors": ["The checks against measurements give mean differences, for r²SCAN+rVV10 unless another method is named. Our marks were set beforehand. A value's is in brackets, and changes between compositions or stresses have to be within 50% of their size, with 80% going the right way.", "The polarisation, against the remanent one of AlScN, AlBN, AlYN, AlGdN, GaScN and ZnMgO films: 7% off on 15 values (mark 10%); the changes are 37% off; 6 of 6 go the right way. This met our marks.", "The steepest slope of a uniform reversal's energy against its polarisation, in stress-free cells, against alloy films' coercive fields: 4.0 times as large on 9 values (mark 50%). This missed our marks. In clamped AlScN it's 6 times. Films switch by nuclei and moving walls.", "That slope's relative changes, against those of coercive fields: the changes are 39% off; 12 of 14 go the right way. This met our marks.", "Barriers have no measured values. Other dopants weren't checked, nor the effects of vacancies.", "VASP's r²SCAN+rVV10 differs by 1% on 6 barriers (of 228 meV per formula unit on average).", "In undoped crystals, on 24 barriers (of 409 meV per formula unit on average), the differences from the RPA are 3% for r²SCAN+rVV10, 4% for r²SCAN, 8% for PBEsol, 4% for LDA and 2% for HSE06.", "The free path is searched twice, the second time harder, and the lower sound one is kept. ", "Our DFT code warns that the Berry phases' mesh is coarse, but 2×2×4 k-points changed 7 polarisations by 0.2% at most.", "Another quasi-random arrangement of the dopants changed 12 uniform barriers by 4% on average, and 19 meV per formula unit at most."], "starting_state": {"r²SCAN+rVV10": {"a_A": 3.157, "c_A": 5.271, "c_over_a": 1.67, "mean_u": 0.3727, "least_and_most_buckling_of_a_column_A": [0.57, 0.72], "volume_per_cation_site_A3": 22.74, "by_element": {"Ga": {"coordination": 4.0, "bond_A": 1.933, "bader_charge_e": 1.66}, "Lu": {"coordination": 4.0, "bond_A": 2.125, "bader_charge_e": 1.94}, "N": {"coordination": 3.9, "bond_A": 1.941, "bader_charge_e": -1.69}}, "mean_stress_in_the_plane_GPa": -8.5}, "gap_eV": {"r²SCAN+rVV10": 2.51, "HSE06": 3.39}}, "uniform_reversal": {"by the layered hexagonal structure": {"motion": "Each buckled layer flattens, and buckles the other way.", "barrier_meV_per_formula_unit": {"r²SCAN+rVV10": 614.2, "r²SCAN": 591.3, "PBEsol": 579.8, "LDA": 614.5, "HSE06": 596.7}, "polarisation_uC_per_cm2": {"r²SCAN+rVV10": 137.5, "r²SCAN": 136.6, "PBEsol": 137.1, "LDA": 140.1}, "steepest_slope_as_a_field_there_and_back_MV_per_cm": {"r²SCAN+rVV10": [50.3, 51.5], "PBEsol": [48.0, 49.0], "LDA": [51.5, 52.7]}, "reversed_state's_energy_meV_per_formula_unit": {"r²SCAN+rVV10": 0.1, "r²SCAN": 0.1, "PBEsol": 0.0, "LDA": 0.0}, "no_field": "In r²SCAN the band takes another way, or is too irregular for one.", "r²SCAN+rVV10": {"anions'_mean_travel_against_the_cations_A": 1.342, "effective_charge_of_an_anion_over_that_travel_e": -2.91, "images": {"charge_switched_uC_per_cm2": [0.0, 0.8, 7.9, 28.3, 57.2, 95.3, 139.5, 183.4, 221.0, 250.1, 268.5, 274.2, 274.9], "energy_meV_per_formula_unit": [0.0, 6.8, 50.9, 190.9, 382.4, 555.2, 615.0, 550.3, 369.6, 169.4, 43.7, 6.2, 0.1], "largest_force_left_eV_per_A": 0.05}}, "top": {"r²SCAN+rVV10": {"a_A": 3.157, "c_A": 5.578, "c_over_a": 1.767, "mean_u": 0.5028, "least_and_most_buckling_of_a_column_A": [-0.02, -0.01], "volume_per_cation_site_A3": 24.07, "by_element": {"Ga": {"coordination": 3.1, "bond_A": 1.841, "bader_charge_e": 1.66}, "Lu": {"coordination": 4.3, "bond_A": 2.152, "bader_charge_e": 1.99}, "N": {"coordination": 3.0, "bond_A": 1.848, "bader_charge_e": -1.68}}, "mean_stress_in_the_plane_GPa": -19.3}, "gap_eV": {"r²SCAN+rVV10": 2.14, "HSE06": 2.99}}}}, "lowest_free_path_found": {"search": "PET-MAD relaxed 10 paths, towards 1 reversed state. The one that was kept, by its r²SCAN+rVV10 top, began as the route by the layered hexagonal structure, taken by single columns. It has 19 high summits in PET-MAD, of which r²SCAN+rVV10 refined 1.", "barrier_meV_per_formula_unit": {"r²SCAN+rVV10": 116.5, "r²SCAN": 109.2, "PBEsol": 109.2, "LDA": 117.3, "HSE06": 105.2}, "r²SCAN+rVV10": {"barrier_eV_per_cell": 5.59, "barrier_over_the_lowest_uniform_one": 0.19, "columns_at_the_top": {"under a fifth of the way": 7, "on their way": 1, "over four fifths of the way": 16}}, "top": {"r²SCAN+rVV10": {"a_A": 3.157, "c_A": 5.394, "c_over_a": 1.709, "mean_u": 0.5476, "least_and_most_buckling_of_a_column_A": [-0.75, 0.78], "volume_per_cation_site_A3": 23.27, "by_element": {"Ga": {"coordination": 3.9, "bond_A": 1.923, "bader_charge_e": 1.67}, "Lu": {"coordination": 4.0, "bond_A": 2.135, "bader_charge_e": 1.95}, "N": {"coordination": 3.8, "bond_A": 1.932, "bader_charge_e": -1.69}}, "mean_stress_in_the_plane_GPa": -9.7}, "gap_eV": {"r²SCAN+rVV10": 2.4, "HSE06": 3.27}}}, "changes": {"from": "GaN with Lu on 8.33% of the cation sites, as a (0001) film at 0% biaxial strain", "the barrier to uniform reversal by the layered hexagonal structure, in meV per formula unit": {"r²SCAN+rVV10": 99.2, "r²SCAN": 83.7, "PBEsol": 90.5, "LDA": 100.2, "HSE06": 80.0, "methods_agree_on_the_sign": "yes"}, "the barrier on the lowest free path found, in meV per formula unit": {"r²SCAN+rVV10": 8.9, "r²SCAN": 7.8, "PBEsol": 8.2, "LDA": 9.1, "HSE06": 6.9, "methods_agree_on_the_sign": "yes"}, "the polarisation that reverses by the layered hexagonal structure, in μC/cm²": {"r²SCAN+rVV10": 8.8, "r²SCAN": 8.4, "PBEsol": 8.6, "LDA": 8.9, "methods_agree_on_the_sign": "yes"}}, "r²SCAN+rVV10_structure_at_the_top_by_the_layered_hexagonal_structure": {"cell_A": [[9.47, 0.0, 0.0], [0.0, 10.935, 0.0], [0.0, 0.0, 11.156]], "fractional_positions": {"Ga": "0.0053 0.0000 0.9903; 0.1726 0.2502 0.9894; 0.9985 0.1696 0.2112; 0.1677 0.4180 0.2124; 0.9869 0.0035 0.4575; 0.1531 0.2477 0.4609; 0.0059 0.1672 0.7599; 0.1599 0.4170 0.7110; 0.0025 0.4993 0.9908; 0.1710 0.7493 0.9856; 0.9988 0.6643 0.2065; 0.1647 0.9189 0.2228; 0.9897 0.4965 0.4500; 0.1554 0.7507 0.4348; 0.0004 0.6660 0.7123; 0.1607 0.9173 0.7143; 0.3367 0.9976 0.9691; 0.4973 0.2473 0.9428; 0.3321 0.1678 0.2440; 0.4981 0.4072 0.2170; 0.5089 0.2498 0.5133; 0.3234 0.1638 0.7072; 0.3281 0.4994 0.9545; 0.4971 0.7472 0.9413; 0.3339 0.6703 0.2285; 0.4956 0.9259 0.2147; 0.5129 0.7500 0.4669; 0.3268 0.6741 0.6820; 0.4987 0.9136 0.7222; 0.6667 0.9980 0.9414; 0.8304 0.2477 0.9543; 0.6672 0.1670 0.2374; 0.8298 0.4033 0.2021; 0.6785 0.9971 0.4924; 0.8408 0.2521 0.5224; 0.6734 0.1593 0.7192; 0.8443 0.4211 0.7578; 0.6654 0.5026 0.9512; 0.8330 0.7506 0.9872; 0.8278 0.9256 0.1890; 0.6808 0.4996 0.4716; 0.8336 0.7538 0.4115; 0.6765 0.6754 0.7094; 0.8448 0.9137 0.7265", "Lu": "0.3350 0.9962 0.4762; 0.5019 0.4254 0.7181; 0.3305 0.4953 0.4583; 0.6541 0.6592 0.1997", "N": "0.0007 0.0057 0.1879; 0.1694 0.2465 0.2006; 0.0027 0.1590 0.5118; 0.1406 0.4049 0.4145; 0.0039 0.9982 0.7628; 0.1714 0.2568 0.7524; 0.0015 0.1692 0.9620; 0.1746 0.4185 0.0125; 0.9910 0.4959 0.1895; 0.1646 0.7480 0.2259; 0.9936 0.6599 0.4345; 0.1428 0.9153 0.4360; 0.0098 0.5066 0.7541; 0.1606 0.7547 0.6974; 0.0008 0.6695 0.9872; 0.1754 0.9153 0.0040; 0.3322 0.0018 0.2584; 0.4992 0.2463 0.2468; 0.3303 0.1887 0.4852; 0.5240 0.4168 0.5073; 0.3271 0.9963 0.6893; 0.4997 0.2334 0.7116; 0.3358 0.1624 0.9688; 0.4930 0.4158 0.9293; 0.3413 0.5019 0.2479; 0.4765 0.7671 0.1794; 0.3343 0.6887 0.4642; 0.5253 0.9051 0.5176; 0.3108 0.5072 0.6686; 0.4993 0.7405 0.7315; 0.3291 0.6634 0.9500; 0.4954 0.9162 0.9223; 0.6588 0.0073 0.1952; 0.8365 0.2462 0.2555; 0.6752 0.1623 0.5070; 0.8390 0.4195 0.5111; 0.6761 0.9920 0.7416; 0.8386 0.2522 0.7241; 0.6648 0.1666 0.9524; 0.8373 0.4146 0.9516; 0.6618 0.4705 0.1647; 0.8401 0.7596 0.2202; 0.6663 0.6586 0.4208; 0.8272 0.9207 0.4281; 0.6880 0.5195 0.7604; 0.8406 0.7549 0.6812; 0.6635 0.6697 0.9904; 0.8308 0.9180 0.9903"}}, "run_times": ["one route's r²SCAN+rVV10 relaxations and elastic bands in our DFT code, with starts and steps from PET-MAD (96 atoms): 1,104 s on 8 vCPUs (AMD EPYC).", "a search for paths with PET-MAD, and its r²SCAN+rVV10 saddles in our DFT code, 2 runs (96 atoms): 2,685 to 4,913 s each on 16 vCPUs (AMD EPYC, Intel Xeon).", "r²SCAN+rVV10 single points in our DFT code, with a search for lower electronic states and Bader charges (96 atoms): 501 s on 8 vCPUs (AMD EPYC).", "the phases, bands and saddle relaxed again in r²SCAN, in our DFT code, with steps from PET-MAD (96 atoms): 1,008 s on 8 vCPUs (AMD EPYC).", "r²SCAN single points in our DFT code, with a search for lower electronic states (96 atoms): 101 s on 8 vCPUs (AMD EPYC).", "the phases, bands and saddle relaxed again in PBEsol, in our DFT code, with steps from PET-MAD (96 atoms): 368 s on 8 vCPUs (AMD EPYC).", "PBEsol single points in our DFT code, with a search for lower electronic states (96 atoms): 55 s on 8 vCPUs (AMD EPYC).", "the phases, bands and saddle relaxed again in LDA, in our DFT code, with steps from PET-MAD (96 atoms): 799 s on 8 vCPUs (AMD EPYC).", "LDA single points in our DFT code, with a search for lower electronic states (96 atoms): 85 s on 8 vCPUs (Intel Xeon).", "HSE06 single points in our DFT code, with a search for lower electronic states (96 atoms): 1,039 s on 16 vCPUs (AMD EPYC).", "r²SCAN+rVV10 single points in our DFT code, with a search for lower electronic states and Berry phases (96 atoms): 252 s on 8 vCPUs (Intel Xeon).", "r²SCAN single points in our DFT code, with a search for lower electronic states and Berry phases (96 atoms): 241 s on 8 vCPUs (Intel Xeon).", "PBEsol single points in our DFT code, with a search for lower electronic states and Berry phases (96 atoms): 240 s on 8 vCPUs (Intel Xeon).", "LDA single points in our DFT code, with a search for lower electronic states and Berry phases (96 atoms): 188 s on 8 vCPUs (Intel Xeon)."]}